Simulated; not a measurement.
{"formula": "C16H13Cl", "space_group": "P-1", "property": "electric field gradients and quadrupole couplings", "method": {"name": "r²SCAN+rVV10", "program": "dft", "known_error": "In our tests on 74 crystals, 83 quadrupole couplings of various elements lay typically 10% from the measured ones, and within 25% four times in five, though small ones can be far off."}, "notes": ["The gradients are for atoms at rest. Vzz is the tensor's principal value of largest size. A coupling is the size of eQVzz/h, for the isotope's tabulated quadrupole moment Q (Stone, IAEA, INDC(NDS)-0833, 2021). A site's number counts its element's sites in the structure's order.", "Our tests had no ²H. Where water or a CH₃, NH₃ or NH₄ group turns, a measured coupling is an average, and can be far smaller.", "The remaining notes are on the crystal's structure and ground state.", "In a crystal of molecules, the gap in r²SCAN+rVV10 was typically 35 to 45% narrower than by G₀W₀ in our tests."], "caution": "Some of these results are doubtful; see the notes after them.", "values": {"sites": {"C1": {"Vzz_1e21_V_per_m2": 2.86, "asymmetry": 0.22}, "C2": {"Vzz_1e21_V_per_m2": 2.88, "asymmetry": 0.15}, "C3": {"Vzz_1e21_V_per_m2": 2.97, "asymmetry": 0.09}, "C4": {"Vzz_1e21_V_per_m2": 1.83, "asymmetry": 0.12}, "C5": {"Vzz_1e21_V_per_m2": 2.23, "asymmetry": 0.34}, "C6": {"Vzz_1e21_V_per_m2": 2.73, "asymmetry": 0.66}, "C7": {"Vzz_1e21_V_per_m2": 1.82, "asymmetry": 0.17}, "C8": {"Vzz_1e21_V_per_m2": 1.2, "asymmetry": 0.98}, "C9": {"Vzz_1e21_V_per_m2": 2.55, "asymmetry": 0.29}, "C10": {"Vzz_1e21_V_per_m2": 2.82, "asymmetry": 0.12}, "C11": {"Vzz_1e21_V_per_m2": 2.73, "asymmetry": 0.43}, "C12": {"Vzz_1e21_V_per_m2": -3.46, "asymmetry": 0.87}, "C13": {"Vzz_1e21_V_per_m2": 2.93, "asymmetry": 0.17}, "C14": {"Vzz_1e21_V_per_m2": 2.96, "asymmetry": 0.1}, "C15": {"Vzz_1e21_V_per_m2": 2.85, "asymmetry": 0.14}, "C16": {"Vzz_1e21_V_per_m2": 2.89, "asymmetry": 0.2}, "H1": {"Vzz_1e21_V_per_m2": 2.85, "asymmetry": 0.06, "isotope": "2H", "quadrupole_coupling_size_MHz": 0.197, "highest_NQR_line_MHz": 0.151}, "H2": {"Vzz_1e21_V_per_m2": 2.85, "asymmetry": 0.06, "isotope": "2H", "quadrupole_coupling_size_MHz": 0.197, "highest_NQR_line_MHz": 0.15}, "H3": {"Vzz_1e21_V_per_m2": 2.84, "asymmetry": 0.06, "isotope": "2H", "quadrupole_coupling_size_MHz": 0.196, "highest_NQR_line_MHz": 0.15}, "H4": {"Vzz_1e21_V_per_m2": 2.88, "asymmetry": 0.05, "isotope": "2H", "quadrupole_coupling_size_MHz": 0.199, "highest_NQR_line_MHz": 0.152}, "H5": {"Vzz_1e21_V_per_m2": 2.89, "asymmetry": 0.06, "isotope": "2H", "quadrupole_coupling_size_MHz": 0.2, "highest_NQR_line_MHz": 0.153}, "H6": {"Vzz_1e21_V_per_m2": 2.9, "asymmetry": 0.06, "isotope": "2H", "quadrupole_coupling_size_MHz": 0.2, "highest_NQR_line_MHz": 0.153}, "H7": {"Vzz_1e21_V_per_m2": 2.84, "asymmetry": 0.07, "isotope": "2H", "quadrupole_coupling_size_MHz": 0.196, "highest_NQR_line_MHz": 0.151}, "H8": {"Vzz_1e21_V_per_m2": 2.86, "asymmetry": 0.05, "isotope": "2H", "quadrupole_coupling_size_MHz": 0.197, "highest_NQR_line_MHz": 0.151}, "H9": {"Vzz_1e21_V_per_m2": 2.9, "asymmetry": 0.06, "isotope": "2H", "quadrupole_coupling_size_MHz": 0.2, "highest_NQR_line_MHz": 0.153}, "H10": {"Vzz_1e21_V_per_m2": 2.9, "asymmetry": 0.06, "isotope": "2H", "quadrupole_coupling_size_MHz": 0.2, "highest_NQR_line_MHz": 0.153}, "H11": {"Vzz_1e21_V_per_m2": 2.85, "asymmetry": 0.07, "isotope": "2H", "quadrupole_coupling_size_MHz": 0.197, "highest_NQR_line_MHz": 0.151}, "H12": {"Vzz_1e21_V_per_m2": 2.9, "asymmetry": 0.07, "isotope": "2H", "quadrupole_coupling_size_MHz": 0.2, "highest_NQR_line_MHz": 0.154}, "H13": {"Vzz_1e21_V_per_m2": 2.92, "asymmetry": 0.06, "isotope": "2H", "quadrupole_coupling_size_MHz": 0.202, "highest_NQR_line_MHz": 0.154}, "Cl": {"Vzz_1e21_V_per_m2": 34.5, "asymmetry": 0.13, "Vzz_axis": "towards a neighbouring C", "isotope": "35Cl", "quadrupole_coupling_size_MHz": 68.2, "highest_NQR_line_MHz": 34.2}}}, "structure": {"cell": {"a": 7.405, "b": 8.354, "c": 9.59, "alpha": 99.93, "beta": 93.02, "gamma": 91.91}, "sites": [["C", "2i", -0.0005, 0.2718, 0.2623], ["C", "2i", 0.0428, 0.7981, 0.6217], ["C", "2i", 0.0893, 0.1939, 0.4851], ["C", "2i", 0.1218, 0.1682, 0.9061], ["C", "2i", 0.1745, 0.3327, 0.2477], ["C", "2i", 0.1807, 0.3231, 0.9938], ["C", "2i", 0.1861, 0.3144, 0.8414], ["C", "2i", 0.2142, 0.4095, 0.1237], ["C", "2i", 0.2651, 0.2508, 0.4727], ["C", "2i", 0.2748, 0.6798, 0.2815], ["C", "2i", 0.2797, 0.5815, 0.1477], ["C", "2i", 0.3058, 0.3165, 0.3541], ["C", "2i", 0.3306, 0.8431, 0.3031], ["C", "2i", 0.3443, 0.6528, 0.0369], ["C", "2i", 0.3928, 0.9126, 0.1918], ["C", "2i", 0.3992, 0.8159, 0.0586], ["H", "2i", -0.0218, 0.1343, 0.8938], ["H", "2i", 0.0568, 0.1426, 0.5775], ["H", "2i", 0.1037, 0.7189, 0.8203], ["H", "2i", 0.0852, 0.3765, 0.7869], ["H", "2i", 0.1798, 0.8447, 0.6143], ["H", "2i", 0.21, 0.0663, 0.9025], ["H", "2i", 0.2259, 0.6284, 0.3695], ["H", "2i", 0.3179, 0.3099, 0.7965], ["H", "2i", 0.3245, 0.9171, 0.4072], ["H", "2i", 0.3543, 0.5791, 0.9335], ["H", "2i", 0.3713, 0.2429, 0.553], ["H", "2i", 0.4353, 0.0402, 0.2094], ["H", "2i", 0.4497, 0.8663, 0.9706], ["Cl", "2i", 0.4683, 0.6281, 0.6633]], "relaxed_in": "r²SCAN+rVV10", "starting_structure": "a measured one from the Crystallography Open Database"}, "ground_state": {"method": "r²SCAN+rVV10", "program": "dft", "energy_above_hull_meV_per_atom": 208, "magnetic_order": "none"}, "notes_on_the_results": {"notes": ["By Löwdin's projections, Cl's p orbital along the axis of Vzz holds 1.28 electrons, and the two across it 1.93 each on average. These counts move charge from anions to cations, so they compare only between sites with like neighbours, and to about 0.03 electron. In our tests such counts followed large changes of a gradient, but not always those of about 10%.", "Where the asymmetry is near 1, Vzz's sign and axis say little.", "The remaining notes are on the crystal's structure and ground state.", "Its volume ends 7% smaller than in the measured structure from which it began. The calculation leaves out thermal and zero-point expansion."]}, "run_times": {"this_property": ["r²SCAN+rVV10 single point with electric field gradients (60 atoms, 75 k-points): 24 s on 16 vCPUs (Intel Xeon).", "r²SCAN+rVV10 single point (60 atoms, 75 k-points): 44 s on 16 vCPUs (Intel Xeon).", "Together these used 18 vCPU-minutes."]}}